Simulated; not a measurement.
{"formula": "Zr5Fe4Ir", "space_group": "P4/mmm", "property": "magnetic moments under pressure", "method": {"name": "r²SCAN, from cells of slightly less and more volume with the shape and atoms relaxed, at 0 K", "program": "dft", "known_error": "In our tests of r²SCAN on three strongly magnetic metals, the net moment's fall with pressure was within 12% of the measured one in two of them, but three times too small in YFe₂, and in 29 crystals whose d ln m/d ln V was 1 or more, another meta-GGA found no magnetic order in half, and typically differed by a factor of two in the rest."}, "notes": ["The values leave out spin–orbit coupling.", "The remaining notes are on the crystal's structure and ground state.", "r²SCAN puts the magnetic metals Cr, Fe and Co too low in energy beside many of their compounds, so one that has been made can seem unstable, most of all where that element is among its competing phases.", "r²SCAN can give a metal moments that are too large, or that the real one lacks, and can choose the wrong order."], "caution": "The crystal's structure or ground state is in some doubt; see the notes after the results.", "values": {"log_moment_slope_with_log_volume": 2.91, "hydrostatic_bulk_modulus_GPa": 116}, "structure": {"cell": {"a": 3.227, "c": 16.231}, "sites": [["Zr", "1a", 0, 0, 0], ["Zr", "2g", 0, 0, 0.1999], ["Zr", "2g", 0, 0, 0.395], ["Ir", "1d", 0.5, 0.5, 0.5], ["Fe", "2h", 0.5, 0.5, 0.0996], ["Fe", "2h", 0.5, 0.5, 0.3013]], "relaxed_in": "r²SCAN", "starting_structure": "a guess, made by putting other elements into a known structure and scaling its cell"}, "ground_state": {"method": "r²SCAN", "program": "dft", "energy_above_hull_meV_per_atom": 127, "magnetic_order": "ferrimagnetic", "kind_of_order_is_decided_in_this_method": false}, "notes_on_the_results": {"notes": ["With 2% less and more volume (steps of 0.02 in ln V), and the shape and atoms relaxed, in the same magnetic order, the pressure changes by +2.37 and −2.26 GPa, which is a bulk modulus of 116 GPa. Each 1% of volume changes a by 0.34% and c by 0.33%.", "The integral of the spin density's size, which is 1.27 μB per atom, changes by −6.17% when squeezed and by +5.49% when stretched, so d ln m/d ln V is 2.91. The net moment changes by −0.233 and +0.186 μB per formula unit.", "The remaining notes are on the crystal's structure and ground state.", "The magnetic order is undecided, since the lowest states are too close to rank with confidence."]}, "run_times": {"this_property": ["r²SCAN relaxation in a fixed cell, 7 runs (10 atoms, 484 k-points, spin-polarised): from 29 s (1 step) to 53 s (4 steps) on 16 vCPUs (Intel Xeon), summing to 4.4 min."]}}